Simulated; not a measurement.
{"formula": "CuNbO3", "space_group": "C2/m", "property": "point defect", "of": {"defect": "Nb vacancy", "site": ["Nb", "4h", 0, 0.2015, 0.5]}, "method": {"name": "HSE06 supercell at one k-point, with the atoms held where r²SCAN left them after a search in PBEsol, and corrected for its size", "program": "VASP 6.6.1, with our DFT code for the band gap and the permittivities, and pydefect 0.10.1 for the correction", "known_error": "This sort of defect wasn't checked systematically, but donors' levels deeper than 0.1 eV were 0.3 eV from measured ones on average, and anion vacancies' 0.5 eV."}, "notes": ["The remaining notes are on the crystal's structure and ground state.", "r²SCAN binds monovalent Cu in oxides too weakly against divalent Cu and the metal, by about 0.1 eV for each Cu atom in our test against measurement. So it makes Cu₂O unstable against CuO and Cu, though the real one is stable.", "r²SCAN puts Cu's and Ag's filled d levels too high, so such a compound's gap is typically 0.8 to 1.5 eV too narrow, and can close."], "caution": "Some of these results are doubtful; see the notes after them.", "structure": {"cell": {"a": 9.545, "b": 8.549, "c": 6.746, "beta": 90.47}, "sites": [["Cu", "4g", 0, 0.1536, 0], ["Cu", "4i", 0.2184, 0, 0.2057], ["Nb", "4h", 0, 0.2015, 0.5], ["Nb", "4i", 0.2519, 0, 0.7297], ["O", "4i", 0.1287, 0, 0.4435], ["O", "4i", 0.3161, 0, 0.9803], ["O", "8j", 0.0956, 0.1636, 0.761], ["O", "8j", 0.131, 0.3381, 0.3913]], "relaxed_in": "r²SCAN", "starting_structure": "a measured one from the Crystallography Open Database"}, "values": {"stable_charges": null, "transition_levels": null}, "ground_state": {"method": "r²SCAN", "program": "our DFT code", "energy_above_hull_meV_per_atom": 32, "magnetic_order": "none"}, "notes_on_the_results": {"notes": ["Charges from +1 to −5 were calculated, in a supercell of 80 atoms whose images lie 10.9 Å apart. There, at one mean-value k-point, away from Γ, VASP relaxed 45 defect structures with PBEsol, and then, with r²SCAN, the best at each charge that the defect held. A relaxation stops, often at its first step in the second functional, once it is predicted to gain under 4 meV more in the first or 8 meV in the second, and that gain is counted. One that runs out of steps may have up to 50 meV left. The size correction (after Kumagai and Oba) uses a static permittivity of 10 to 26 by axis. Of two sites it is on the one that is lowest at a charge of −5, by 1.57 eV in PBEsol. Its other charges were started only there, and on another site its levels may differ.", "VASP then ran HSE06 on seven of the defect's structures and on the perfect cell, with the atoms held. Those are the states that were stable in r²SCAN or might become so, and the hybrid hasn't tested any other charge. The valence-band top is the perfect cell's highest level, moved by r²SCAN's step from its k-point to the true top, and the gap of 2.2 eV is HSE06's by our DFT code.", "Its levels in HSE06 aren't settled, since not every run finished soundly.", "Counting from the valence-band top, the study from r²SCAN's energies, in the same gap, has (0/−4) unsettled at 0.43 eV; (−4/−5) at 1.58 eV. Not all of that study's levels are settled.", "These further numbers aren't settled. By HSE06's own states, at 0, −1, −2, −4 and −5, (0/−4) lies 0.40 eV above the valence-band top, and (−4/−5) lies 0.54 eV below the conduction-band bottom."]}, "run_times": {"this_property": ["Our DFT code, r²SCAN single point (20 atoms, 36 k-points): 9 s on 4 vCPUs (AMD EPYC).", "Our DFT code, HSE06 single point with band energies (20 atoms, 75 k-points, bands at 5 k-points): 4.6 min on 16 vCPUs (AMD EPYC).", "Our DFT code, r²SCAN single point with band energies (20 atoms, 72 k-points, bands at 4 k-points): 12 s on 4 vCPUs (AMD EPYC).", "Our DFT code, r²SCAN DFPT Γ-point phonons, permittivity and Born charges with their ground state (20 atoms, 96 k-points, further k-points of its own for the field's response): 1.8 min on 16 vCPUs (AMD EPYC).", "pydefect, finite-size charge corrections, 62 runs: 2 to 6 s each on 4 vCPUs, summing to 2.8 min.", "Its runs, timed or not, include those on the perfect crystal, and the semilocal search for the defect's structures."]}}